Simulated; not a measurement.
{"material": "amorphous SiO₂/largely crystalline HfO₂ with an oxide layer of 50% Mg and 50% Sc, at 10.9×10¹⁴ cations/cm²", "family": "thinner and thicker dipole layers between amorphous silica and largely crystalline hafnia", "design": {"dopant": "Sc", "codopant": "Mg", "share": 50, "cations": 12}, "added_cations_1e14_per_cm2": {"Mg": 5.44, "Sc": 5.44}, "method": "Learned potentials made this structure. NEP89 quenched the two films, and PET-MAD relaxed them, and then, with every mass set to 25 u, melted the middle of the stack at 5000 K, held it at 3200 K for 4.5 ps, cooled it to 1400 K in 9 ps and then to 100 K, and relaxed it. r²SCAN at 500 eV (PAW, Γ point, dipole correction) then relaxed it for up to 12 steps, towards 0.12 eV/Å. Atoms tagged 0 stayed where the potentials put them, and those tagged 2 moved as one body. The undoped stacks' and crystalline oxides' values were calculated beforehand in the DFT code, with the same PAW files. A threshold shift is the vacuum step of a blank, which is the same stack with a layer of HfO₂, less this stack's. The blank's layer has as many cations as this one. What HSE06 adds to the blank is taken from a blank with eight. No cell was tested for whether bonds still join the silica to the hafnia.", "check_against_measurements": "At this dose the method failed its check. With La, Al and Y, mean shifts from the blank were 0.37 V off, where predicting no shift gives 0.29, though the three came out in the measured order. From the stack with no layer, which wasn't the check's zero, they were 0.20 V off. The measured values were interpolated or scaled from other doses, and the other elements and quantities are unchecked at this one. Measured with Mg alone, in other stacks: −0.2 V (Ritzenthaler et al., ICICDT 2015) and −0.5 V (Sato et al., VLSI Symposium 2008), both at unknown doses. Measured with Sc alone, in other stacks: −0.05 V for a whole film of its oxide, with fixed charge taken out (Adachi et al., ECS Transactions 11(4), 157, 2007).", "limits": "There is no silicon channel, gate metal or fixed charge, and the layer was put at the interface by hand. The potentials have no explicit long-range electrostatics. PET-MAD's energies favour large dipoles more than r²SCAN's do, so it probably exaggerates differences between layers. The slab's free faces can set its gap. The melt's height is fixed by an assumed volume for each oxide, which the added thickness mostly repeats.", "note": "This is one small glass. Its step scatters from glass to glass by 0.6 to 1.2 V, depending on the layer, so only the mean of many is a prediction. A state's shares are as the DFT code divides it among the atoms, and another division would give other shares.", "zero_of_the_shifts": "The blank only adds HfO₂ to HfO₂, which should shift nothing, yet its vacuum step lies 0.41 ± 0.05 V from that of the stack with no layer, for an unknown cause. So the zero of these shifts is unsure by about that much, and those from the blank were mostly more negative than the measured ones.", "threshold_shift_of_all_cells_V": {"mean": -0.558, "standard_error": 0.078, "cells": 127, "mean_from_the_stack_with_no_layer": -0.146}, "r2SCAN": {"vacuum_step_hafnia_less_silica_eV": -1.445, "slab_gap_eV": 4.405, "highest_filled_state_shares": {"Si": 0.03, "O": 0.95, "Hf": 0.0, "Mg": 0.02, "Sc": 0.0}, "lowest_empty_state_shares": {"Si": 0.0, "O": 0.4, "Hf": 0.6, "Mg": 0.0, "Sc": 0.0}, "threshold_shift_V": 0.399, "largest_force_left_eV_per_angstrom": 0.093, "dopants": {"Mg": {"effective_coordination_number": 4.08, "oxygen_bond_angstrom": 2.005, "share_of_its_oxygens_on_Si": 0.55, "share_of_its_oxygens_on_Hf": 0.45}, "Sc": {"effective_coordination_number": 5.06, "oxygen_bond_angstrom": 2.083, "share_of_its_oxygens_on_Si": 0.5, "share_of_its_oxygens_on_Hf": 0.42}}, "Si_O_Si_bridges": 39, "oxygens_on_one_Si": 18, "O_O_bonds": 0}, "structure_from_the_learned_potentials": {"cell_angstrom": [10.5, 10.5, 29.0], "elements": "Si O O Si Si Si Si O O Si Si O Si O O O O O O Si O O Si O O O O Si O Si O Si O O O O O O Si O O O Si O Si O Si Si O Si O Si Si O O Si O O O O O O O Si O Si O O O O O O O O O Hf Hf Hf O O O Hf O Hf O Hf O Hf Hf Hf O O O Hf O O Hf Hf O O Hf Hf O O O Hf O O Hf O O Hf O O O O O Hf Hf O O Hf O O Hf O O Hf Hf O O O O O O O O O O O Hf O O O O Mg O O Sc Sc Sc O O Sc Sc O Mg O Mg Mg O O O O Sc Mg Mg O O O O", "tags": "000110000011010101110110011001011111011101001111100011011110010010101010121212222212222122112112112121211122111211212122112212222111211211211122111111111111111111111111111", "positions_angstrom": [[0.76, 0.581, 5.735], [4.452, 4.374, 7.901], [8.65, 3.185, 6.624], [1.82, 4.379, 15.243], [9.672, 5.529, 10.112], [4.683, 7.5, 6.434], [5.706, 1.906, 5.827], [0.191, 9.733, 6.442], [2.17, 0.05, 5.082], [8.631, 1.666, 6.035], [6.849, 6.533, 10.545], [3.951, 7.924, 10.391], [9.533, 9.768, 7.584], [7.555, 1.42, 20.01], [4.379, 6.017, 5.821], [0.246, 5.244, 11.338], [1.183, 1.844, 6.66], [8.751, 9.798, 13.147], [8.271, 5.792, 10.906], [5.874, 2.557, 13.229], [5.341, 3.475, 5.563], [5.421, 9.968, 9.292], [6.736, 4.988, 15.072], [3.704, 10.429, 7.337], [3.813, 7.754, 7.79], [4.629, 9.669, 11.972], [10.072, 6.977, 9.469], [9.352, 4.511, 7.228], [2.787, 3.875, 5.924], [0.948, 5.89, 12.705], [4.206, 8.718, 5.444], [10.389, 1.034, 15.213], [10.118, 9.694, 9.101], [0.079, 6.942, 13.624], [1.818, 9.744, 13.514], [6.508, 3.907, 13.877], [7.197, 1.58, 5.284], [6.592, 8.143, 10.928], [3.23, 4.326, 8.973], [5.665, 5.697, 11.137], [8.646, 0.603, 7.277], [3.531, 3.858, 10.495], [1.56, 3.396, 6.871], [2.054, 3.38, 8.417], [3.04, 7.467, 9.111], [0.565, 1.632, 13.937], [0.334, 8.4, 9.807], [3.967, 2.31, 10.97], [1.708, 8.283, 8.949], [7.62, 7.162, 7.583], [9.89, 1.242, 5.042], [4.726, 0.668, 8.367], [5.258, 9.033, 10.645], [2.879, 1.717, 11.938], [8.622, 8.436, 7.58], [7.818, 0.292, 13.919], [6.938, 6.653, 8.929], [4.062, 1.599, 9.512], [1.306, 4.642, 13.724], [9.582, 4.357, 8.824], [0.354, 4.46, 6.592], [5.819, 4.628, 16.412], [4.675, 0.869, 5.108], [4.265, 4.461, 6.276], [7.05, 1.452, 13.146], [3.661, 10.243, 5.712], [2.812, 5.867, 9.359], [8.454, 5.859, 6.999], [0.745, 8.591, 11.326], [5.608, 1.663, 7.444], [5.382, 2.638, 11.687], [6.298, 7.531, 6.696], [4.88, 8.486, 20.25], [6.561, 1.535, 23.956], [7.235, 6.722, 18.294], [5.122, 1.534, 22.43], [6.025, 1.528, 18.614], [10.378, 5.029, 22.426], [6.235, 10.283, 22.143], [9.005, 5.028, 23.894], [3.709, 6.789, 21.951], [10.373, 1.533, 22.427], [9.711, 3.582, 18.268], [5.12, 8.535, 22.436], [3.707, 10.287, 21.948], [7.708, 10.282, 23.528], [8.967, 3.274, 21.943], [3.513, 6.822, 19.908], [7.711, 6.782, 23.528], [7.711, 3.279, 23.526], [1.936, 10.341, 18.217], [2.29, 1.495, 20.078], [3.749, 8.539, 23.908], [0.664, 4.979, 18.508], [7.578, 5.051, 20.083], [8.961, 6.784, 21.944], [3.33, 10.247, 19.763], [8.687, 10.195, 19.851], [1.309, 8.534, 23.955], [10.117, 5.03, 20.293], [2.458, 6.784, 23.533], [8.574, 3.269, 19.884], [6.244, 3.282, 22.135], [10.082, 1.542, 20.181], [7.558, 8.512, 20.015], [3.308, 3.266, 19.825], [0.994, 3.281, 22.135], [6.566, 5.03, 23.956], [0.8, 1.444, 18.522], [10.26, 6.805, 18.318], [2.347, 8.408, 19.861], [2.46, 3.281, 23.529], [4.648, 6.648, 18.22], [9.885, 10.145, 18.228], [0.987, 6.783, 22.142], [4.748, 10.246, 18.29], [0.985, 10.285, 22.142], [8.779, 6.809, 19.8], [2.456, 10.285, 23.532], [9.001, 8.534, 23.899], [7.139, 3.25, 18.377], [6.078, 8.439, 18.565], [3.751, 1.534, 23.904], [3.716, 3.28, 21.947], [6.1, 4.999, 18.6], [6.236, 6.784, 22.145], [1.314, 5.031, 23.955], [10.372, 8.534, 22.428], [5.127, 5.031, 22.432], [0.155, 9.956, 15.582], [3.211, 5.142, 15.67], [10.058, 8.546, 20.324], [8.957, 10.284, 21.941], [2.442, 7.734, 16.857], [4.797, 1.568, 20.254], [6.561, 8.533, 23.958], [1.818, 3.222, 18.347], [4.553, 3.268, 18.263], [1.308, 1.537, 23.957], [2.301, 5.239, 19.701], [4.084, 6.936, 16.057], [6.076, 6.401, 14.66], [3.754, 5.032, 23.9], [9.001, 1.528, 23.901], [0.038, 1.889, 16.584], [9.392, 3.52, 16.348], [2.413, 6.512, 12.301], [5.567, 8.371, 16.53], [2.565, 1.363, 13.836], [8.753, 9.751, 16.562], [3.003, 8.555, 12.539], [3.587, 8.046, 14.483], [5.702, 1.651, 16.601], [5.116, 10.365, 16.079], [2.117, 9.221, 15.503], [4.607, 2.231, 14.182], [9.703, 6.403, 15.39], [6.779, 9.967, 14.881], [6.914, 8.038, 15.036], [3.842, 5.656, 11.341], [8.654, 7.976, 15.886], [7.272, 10.156, 18.044], [8.324, 4.934, 15.472], [8.711, 1.046, 15.154], [4.362, 3.109, 16.102], [10.458, 8.985, 13.033], [0.802, 8.608, 18.639], [3.3, 0.262, 15.525], [4.843, 5.0, 20.274], [2.387, 2.876, 15.415], [0.558, 4.881, 16.222]]}, "structure_after_r2SCAN": {"cell_angstrom": [10.5, 10.5, 29.0], "elements": "Si O O Si Si Si Si O O Si Si O Si O O O O O O Si O O Si O O O O Si O Si O Si O O O O O O Si O O O Si O Si O Si Si O Si O Si Si O O Si O O O O O O O Si O Si O O O O O O O O O Hf Hf Hf O O O Hf O Hf O Hf O Hf Hf Hf O O O Hf O O Hf Hf O O Hf Hf O O O Hf O O Hf O O Hf O O O O O Hf Hf O O Hf O O Hf O O Hf Hf O O O O O O O O O O O Hf O O O O Mg O O Sc Sc Sc O O Sc Sc O Mg O Mg Mg O O O O Sc Mg Mg O O O O", "tags": "000110000011010101110110011001011111011101001111100011011110010010101010121212222212222122112112112121211122111211212122112212222111211211211122111111111111111111111111111", "positions_angstrom": [[0.76, 0.581, 5.735], [4.452, 4.374, 7.901], [8.65, 3.185, 6.624], [1.736, 3.982, 14.944], [9.662, 5.531, 10.062], [4.683, 7.5, 6.434], [5.706, 1.906, 5.827], [0.191, 9.733, 6.442], [2.17, 0.05, 5.082], [8.631, 1.666, 6.035], [6.862, 6.558, 10.548], [3.94, 7.921, 10.376], [9.533, 9.768, 7.584], [7.396, 0.732, 19.744], [4.379, 6.017, 5.821], [0.281, 5.188, 11.2], [1.183, 1.844, 6.66], [8.743, 9.366, 12.802], [8.296, 5.843, 10.912], [5.841, 2.065, 12.969], [5.341, 3.475, 5.563], [5.413, 10.009, 9.334], [6.599, 4.402, 14.88], [3.704, 10.429, 7.337], [3.813, 7.754, 7.79], [4.552, 9.634, 11.984], [10.04, 6.974, 9.405], [9.352, 4.511, 7.228], [2.787, 3.875, 5.924], [0.951, 5.666, 12.621], [4.206, 8.718, 5.444], [10.203, 0.541, 14.852], [10.125, 9.678, 9.105], [0.074, 6.622, 13.607], [1.825, 9.502, 13.494], [6.538, 3.361, 13.636], [7.197, 1.58, 5.284], [6.563, 8.161, 10.937], [3.227, 4.325, 8.967], [5.692, 5.717, 11.162], [8.646, 0.603, 7.277], [3.534, 3.813, 10.477], [1.56, 3.396, 6.871], [2.054, 3.38, 8.417], [3.034, 7.447, 9.102], [0.385, 1.241, 13.637], [0.338, 8.365, 9.786], [3.83, 2.211, 10.851], [1.698, 8.251, 8.911], [7.62, 7.162, 7.583], [9.89, 1.242, 5.042], [4.726, 0.668, 8.367], [5.222, 9.038, 10.653], [2.694, 1.642, 11.762], [8.622, 8.436, 7.58], [7.72, -0.228, 13.55], [6.938, 6.664, 8.934], [3.884, 1.569, 9.381], [1.221, 4.271, 13.438], [9.582, 4.357, 8.824], [0.354, 4.46, 6.592], [5.68, 3.866, 16.137], [4.675, 0.869, 5.108], [4.265, 4.461, 6.276], [6.948, 0.911, 12.753], [3.661, 10.243, 5.712], [2.82, 5.854, 9.371], [8.454, 5.859, 6.999], [0.806, 8.422, 11.308], [5.608, 1.663, 7.444], [5.307, 2.353, 11.476], [6.298, 7.531, 6.696], [4.718, 7.797, 19.943], [6.382, 0.837, 23.622], [7.061, 6.038, 17.987], [4.944, 0.836, 22.096], [5.896, 0.8, 18.321], [10.2, 4.331, 22.092], [6.057, 9.585, 21.81], [8.827, 4.33, 23.56], [3.531, 6.091, 21.617], [10.194, 0.835, 22.093], [9.541, 2.912, 17.936], [4.942, 7.837, 22.102], [3.529, 9.589, 21.614], [7.53, 9.584, 23.194], [8.789, 2.576, 21.609], [3.358, 6.153, 19.577], [7.532, 6.083, 23.195], [7.533, 2.58, 23.192], [1.794, 9.69, 17.771], [2.117, 0.78, 19.713], [3.571, 7.841, 23.574], [0.501, 4.292, 18.209], [7.415, 4.37, 19.76], [8.783, 6.086, 21.61], [3.182, 9.561, 19.419], [8.553, 9.522, 19.525], [1.13, 7.836, 23.621], [9.957, 4.352, 19.97], [2.28, 6.086, 23.199], [8.406, 2.583, 19.558], [6.066, 2.584, 21.801], [9.924, 0.863, 19.853], [7.418, 7.828, 19.717], [3.15, 2.572, 19.491], [0.816, 2.583, 21.801], [6.388, 4.332, 23.622], [0.637, 0.783, 18.191], [10.068, 6.105, 17.932], [2.19, 7.736, 19.484], [2.282, 2.583, 23.196], [4.472, 6.046, 17.857], [9.756, 9.516, 17.885], [0.809, 6.085, 21.808], [4.596, 9.552, 17.984], [0.807, 9.586, 21.808], [8.603, 6.12, 19.461], [2.278, 9.587, 23.198], [8.823, 7.836, 23.565], [6.958, 2.554, 18.108], [5.956, 7.793, 18.276], [3.573, 0.836, 23.571], [3.538, 2.582, 21.613], [5.943, 4.308, 18.263], [6.058, 6.086, 21.811], [1.136, 4.333, 23.622], [10.194, 7.836, 22.094], [4.949, 4.333, 22.098], [-0.032, 9.448, 15.177], [3.042, 4.857, 15.304], [9.913, 7.851, 19.969], [8.779, 9.586, 21.608], [2.218, 7.288, 16.564], [4.618, 0.858, 19.944], [6.383, 7.835, 23.624], [1.656, 2.555, 18.045], [4.398, 2.51, 17.952], [1.13, 0.839, 23.623], [2.147, 4.58, 19.362], [3.913, 6.544, 15.82], [5.873, 5.801, 14.497], [3.576, 4.334, 23.566], [8.823, 0.83, 23.567], [-0.076, 1.299, 16.261], [9.287, 2.973, 15.995], [2.444, 6.331, 12.362], [5.569, 7.819, 16.264], [2.417, 1.025, 13.593], [8.56, 9.268, 16.237], [2.994, 8.386, 12.478], [3.719, 8.064, 14.486], [5.719, 0.892, 16.295], [4.988, 9.698, 15.58], [2.022, 9.043, 15.567], [4.594, 1.665, 13.905], [9.644, 5.931, 15.356], [6.723, 9.361, 14.481], [6.831, 7.416, 14.741], [3.897, 5.494, 11.425], [8.516, 7.478, 15.667], [7.16, 9.516, 17.819], [8.184, 4.468, 15.316], [8.531, 0.571, 14.826], [4.249, 2.231, 15.862], [10.46, 8.619, 13.052], [0.639, 7.902, 18.268], [3.217, 0.136, 15.505], [4.669, 4.322, 19.918], [2.307, 2.495, 15.093], [0.447, 4.319, 15.954]]}, "run_times": ["melt and quench of 2 cells with the learned potential PET-MAD, 64 runs (171 atoms): 2,186 to 6,576 s each on 4 vCPUs (AMD EPYC, Intel Xeon).", "r²SCAN relaxation, 127 runs (171 atoms): 106 to 808 s each on 16 vCPUs (AMD EPYC, Intel Xeon).", "HSE06 single point, 4 runs (171 atoms): 643 to 748 s each on 16 vCPUs (AMD EPYC)."]}